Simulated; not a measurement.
{"formula": "LaFe3", "space_group": "R-3m", "property": "relaxed structure and formation energy", "method": {"name": "r²SCAN", "program": "dft", "known_error": "On magnetic metals in our tests, it missed measured formation enthalpies by 0.08 eV per atom and volumes by 2% on average. Its competing phases and elements may have used any of our builds. Put on one zero, their energies agreed within 0.13 meV per atom in nine of ten, but about one magnetic run in fifty ended in another state."}, "notes": ["A learned potential took the relaxation's first steps, and DFT finished it. No distortion of lower symmetry was looked for, except any that an order of spins or orbitals brings, so the crystal may be unstable against one.", "The hull is built from a list of measured and predicted phases of these elements, in the same method. Most of those were relaxed by a learned potential and then loosely by DFT, which in a few left the potential's cell as it was.", "In our tests the cohesive energies of 22 transition metals missed by 0.4 eV per atom on average, and a compound carries its elements' errors in proportion.", "The states at the Fermi level are averaged over about 0.1 eV.", "A label such as La1 counts that element's sites, in the structure's order.", "r²SCAN puts the magnetic metals Cr, Fe and Co too low in energy beside many of their compounds, so one that has been made can seem unstable, most of all where that element is among its competing phases. In our tests, the formation energies of CoSb, Co₂P, Zr₂Co, HfCo₂, FeGe, FeSi and Cr₃Si lay about 0.1 to 0.2 eV per atom above measured ones, but those of Pt's alloys with Cr or Fe (CrPt₃, FePt, FePt₃ and Fe₃Pt) lay about as far below.", "r²SCAN can give a metal moments that are too large, or that the real one lacks, and can choose the wrong order."], "caution": "Some of these results are doubtful; see the notes after them.", "values": {"formation_energy_eV_per_atom": 0.16, "energy_above_hull_meV_per_atom": 160, "cohesive_energy_eV_per_atom": 4.32, "band_gap_eV": 0.0, "states_at_fermi_level_per_eV_per_atom": 0.84, "unenhanced_sommerfeld_coefficient_mJ_per_K2_per_mol_of_atoms": 1.97, "density_g_per_cm3": 7.54, "volume_Å3_per_atom": 16.88, "magnetic_order": "ferromagnetic", "kind_of_order_is_decided_in_this_method": true, "net_moment_μB_per_formula_unit": 6.86, "dimensions_of_bonding": 3, "is_polar": false, "nearest_neighbours_Å": {"Fe–Fe": 2.51, "La–Fe": 3.05}, "neighbours": {"La1": "18 Fe (6 at 3.05 and 12 at 3.31 Å) and 2 La at 3.56 Å", "La2": "12 Fe (6 at 3.07, 3 at 3.12 and 3 at 3.22 Å) and 4 La (3 at 3.30 and 1 at 3.56 Å)", "Fe1": "6 Fe at 2.64 Å and 6 La at 3.12 Å [icosahedron]", "Fe2": "9 Fe (3 at 2.51, 3 at 2.52 and 3 at 3.05 Å) and 3 La at 3.05 Å", "Fe3": "7 Fe at 2.51 to 2.72 Å and 5 La (2 at 3.07, 1 at 3.22 and 2 at 3.31 Å) [icosahedron]"}, "lowest_mixture_of_other_formulas": [{"formula": "Fe", "share_of_atoms": 0.75}, {"formula": "La", "share_of_atoms": 0.25}], "energy_above_that_mixture_meV_per_atom": 160}, "structure": {"cell": {"a": 5.288, "c": 25.091}, "sites": [["La", "3a", 0, 0, 0], ["La", "6c", 0, 0, 0.1418], ["Fe", "3b", 0, 0, 0.5], ["Fe", "6c", 0, 0, 0.3323], ["Fe", "18h", 0.1621, 0.8379, 0.4129]], "relaxed_in": "r²SCAN", "before_relaxation": {"source": "a calculated one from the Alexandria database", "space_group": "R-3m", "cell": {"a": 5.213, "c": 24.972}, "sites": [["La", "3a", 0, 0, 0], ["La", "6c", 0, 0, 0.1412], ["Fe", "3b", 0, 0, 0.5], ["Fe", "6c", 0, 0, 0.3327], ["Fe", "18h", 0.1644, 0.8356, 0.4136]]}}, "notes_on_the_results": {"notes": ["The formation energy is relative to double hcp La and ferromagnetic bcc Fe.", "Another structure of this formula, one built by analogy with a form of YFe₃, in space group P6_3/mmc, lies 4 meV per atom below the crystal, which counts as a tie, and has nearly the same volume.", "The relaxed crystal is itself among the listed phases, one built by analogy with a form of LaNi₃."]}, "run_times": {"relaxation_and_ground_state": ["The learned potential PET-OMat, first guess at the structure, which DFT may not use (12 atoms): 9 s on 4 vCPUs (AMD EPYC).", "r²SCAN single point, 2 runs (12 atoms, spin-polarised): 52 s (49 k-points) and 1.9 min (256 k-points, light settings) on 4 vCPUs (Intel Xeon).", "r²SCAN relaxation, 4 runs (spin-polarised): from 22 s (12 atoms, 196 k-points, 6 steps) to 61 s (24 atoms, 98 k-points, 6 steps) on 16 vCPUs (Intel Xeon), summing to 2.5 min.", "r²SCAN single point, 8 runs (12 atoms, 256 k-points, light settings): from 29 s to 87 s (spin-polarised) on 4 vCPUs, summing to 8.2 min.", "r²SCAN single point, 8 runs (spin-polarised): from 11 s (12 atoms, 500 k-points) to 78 s (12 atoms, 256 k-points, light settings) on 16 vCPUs, summing to 4.4 min.", "r²SCAN single point with band energies (12 atoms, 500 k-points, bands at 150 k-points, spin-polarised): 39 s on 16 vCPUs (Intel Xeon).", "Together these used 2.8 vCPU-hours."]}}